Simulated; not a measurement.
{"formula": "C6H16N6O10Zn", "space_group": "C2/c", "property": "effective masses", "method": {"name": "r²SCAN+rVV10 without spin–orbit coupling or phonons, as the bare bands' conductivity masses, averaged over each edge's carriers at 300 K", "program": "The DFT code and BoltzTraP2 26.3.1"}, "notes": ["A carrier's mass is the harmonic mean over directions.", "The distance to the next band is the least at one k-point, among the states within 0.1 eV of the edge.", "A density-of-states mass gives the effective density of states at 300 K, and can lie under the conductivity mass where a band isn't parabolic.", "Values are capped at 50 mₑ. A heavier mass is only rough, and the interpolation's noise can make it far too light.", "Coordinates of k are in the reciprocal axes of the conventional cell.", "The remaining notes are on the crystal's structure and ground state.", "In a crystal of molecules, the gap in r²SCAN+rVV10 was typically 35 to 45% narrower than by G₀W₀ in our tests."], "caution": "Some of these results are doubtful; see the notes after them.", "structure": {"cell": {"a": 13.465, "b": 10.058, "c": 11.156, "beta": 114.43}, "sites": [["Zn", "4e", 0, 0.1664, 0.25], ["C", "8f", 0.1208, 0.1344, 0.5264], ["C", "8f", 0.1232, 0.3259, 0.8979], ["C", "8f", 0.1257, 0.2853, 0.4979], ["O", "8f", 0.0792, 0.3194, 0.3789], ["O", "8f", 0.0797, 0.0599, 0.4267], ["O", "8f", 0.1332, 0.152, 0.1987], ["O", "8f", 0.1573, 0.0983, 0.6436], ["O", "8f", 0.1744, 0.363, 0.5913], ["N", "8f", 0.1013, 0.3586, 1.0009], ["N", "8f", 0.1313, 0.1993, 0.8695], ["N", "8f", 0.1359, 0.4214, 0.8233], ["H", "8f", 0.1138, 0.2877, 0.071], ["H", "8f", 0.1186, 0.4539, 0.0335], ["H", "8f", 0.1154, 0.1233, 0.919], ["H", "8f", 0.1197, 0.4827, 0.3389], ["H", "8f", 0.1392, 0.0595, 0.1694], ["H", "8f", 0.1417, 0.1753, 0.7867], ["H", "8f", 0.1426, 0.3971, 0.7387], ["H", "8f", 0.2024, 0.1654, 0.2762]], "relaxed_in": "r²SCAN+rVV10", "starting_structure": "a calculated one from the Materials Project"}, "values": {"electron_mass_mₑ": 10, "electron_masses_by_direction_mₑ": {"at 2° from [101]": 6.3, "along b": 13, "at 14° from [10−1]": 16}, "electron_density_of_states_mass_mₑ": 6.5, "effective_density_of_conduction_states_at_300_K_per_cm3": 4.2e+20, "conduction_bottom_at": "Γ", "distance_to_the_next_conduction_band_eV": 0.0, "hole_mass_mₑ": 38, "hole_masses_by_direction_mₑ": {"at 3° from c": 23, "along b": 40, "at 3° from the normal to the bc plane": "over 50"}, "hole_density_of_states_mass_mₑ": 16, "effective_density_of_valence_states_at_300_K_per_cm3": 1.7e+21, "valence_top_at": "Γ", "distance_to_the_next_valence_band_eV": 0.0}, "ground_state": {"method": "r²SCAN+rVV10", "program": "dft", "energy_above_hull_meV_per_atom": 47, "magnetic_order": "none"}, "notes_on_the_results": {"notes": ["Holes, whose edge lies at Γ: 22.7 mₑ at 3° from c, 39.5 along b and 100 at 3° from the normal to the bc plane, with a harmonic mean of 38.0. Their density-of-states mass, with all bands and valleys, is 16.4 mₑ. At the edge's own wavevector, the next band lies 0.08 eV lower. Among the states within 0.1 eV of the edge, that vertical distance falls to zero.", "HSE06 puts the valence top at zone-boundary point k = (1, 0, 0), so the holes' masses may differ from these."], "on_the_method": {"known_error": "We have no test on crystals of molecules or on bands as narrow as its electrons' and holes', whose masses depend strongly on the functional, and whose real carriers often hop as small polarons."}}, "run_times": {"this_property": ["r²SCAN+rVV10 single point with band energies, 6 runs (78 atoms, 16 k-points): from 16 s (bands at 12 k-points) to 2.2 min (bands at 320 k-points) on 16 vCPUs (Intel Xeon), summing to 6.7 min.", "BoltzTraP2, band interpolation and Boltzmann transport (78 atoms, 14 bands, 174 irreducible k-points): 4 s on 4 vCPUs (AMD EPYC).", "Together these used 1.8 vCPU-hours."]}}